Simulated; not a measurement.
{"property": "capture of carriers at a defect's level", "host": "wurtzite AlN", "formula": "AlN", "space_group": "P6_3mc", "defect": "C on a site of N next to S on a site of N", "symbol": "C_N–S_N", "level": "(+2/+1)", "series": ["Capture at the levels of C_N–S_N in wurtzite AlN", "Capture at the (+2/+1) level of C_N in wurtzite AlN, alone and with a neighbouring defect", "Capture at the (+2/+1) level of S_N in wurtzite AlN, alone and with a neighbouring defect"], "method": "Every value is calculated by DFT, and not measured, in our plane-wave PAW DFT code. Each is under its method's name: the screened hybrid HSE06; DD-r²SCAN, which is r²SCAN with a share of 1/ε∞ = 0.236 of unscreened exact exchange; the middle-range hybrid HISS; or plain r²SCAN, whose gap is too narrow. The cell has 160 sites, on r²SCAN's lattice, with one mean-value k-point and smooth cutoffs centred on 480 eV (HSE06 and HISS) and 510 eV (DD-r²SCAN and r²SCAN). Each charge's start came from a search of many sites, shapes and spins in r²SCAN and HSE06, on an earlier build. HSE06 relaxed those starts. To find two states that a downhill path joins, one charge's structure is then given the other charge and relaxed. Each method relaxed both states at those spins, and followed each along the line through the minima, with closed shells kept unpolarised. Lower electronic states were searched for at both minima's structures, and not at the other points. The points take a looser SCF tolerance than the default, which moved a test's energy by under 0.2 meV. Where the carrier leaves its orbital on the defect, the difference of the two curves is extended as a straight line. Levels have Kumagai and Oba's correction (Phys. Rev. B 89, 195205), and count from that method's own band edges. The ions beyond the cell are added, as a second vibration that a point charge displaces, to the relaxation energies, Huang–Rhys factors, light, barriers and cross-sections. Cross-sections follow Alkauskas, Yan and Van de Walle (Phys. Rev. B 90, 075202), on each method's anharmonic curves. All take HSE06's electron–phonon coupling with the bands within 26 meV of the edge, uncorrected for the cell's charge, and a point charge's Sommerfeld factor at HSE06's harmonic mean mass. That analysis is by our own code. There is no spin–orbit coupling, dispersion term, vibrational entropy or narrowing of the gap by vibrations.", "lab_check": {"result": "This kind missed most of the marks that were set before it was compared with measurements. Only its levels passed. The figures are HSE06's, mostly for Si, Ge and GaN, and no gate oxide or silicon nitride was checked.", "levels": "Passed in HSE06 and DD-r²SCAN, and missed in the other two. 55 of 57 were found, and missed by 0.13 eV on average (10% of the gap), and by up to 0.67. DD-r²SCAN's missed by 0.13, HISS's by 0.18 and r²SCAN's by 0.28. Differences within a host missed by 0.14 eV, which is 90% of their mean size, though those over 0.2 eV had the right sign in 93% of pairs. The only three in oxides (Ga₂O₃ and ZnO) were all about 0.4 eV too shallow (34 to 71% of their depth). HSE06's gaps of GaN and AlN are 8% too narrow, and the other hybrids' 5 to 16% too wide. Oxides' gaps may be further off.", "relaxation_energies": "Missed. 20 were too large by 0.17 eV on average (53% of the measured mean), as an offset and not a factor, and the other hybrids' were larger still. In GaN about 0.07 eV of that comes from how the measured ones are defined. Changes within a host were good to 28%, and those over 0.1 eV had the right sign in 96% of pairs. Ten phonon energies were 37% too low, largely as they leave out the ions beyond the cell.", "light": "Missed. All 16 energies were too low, by 0.45 eV on average (17%; DD-r²SCAN's missed by 12% and HISS's by 11%) and by up to 1.3 in ZnO, though changes over 0.2 eV within a host all had the right sign. Ten widths in GaN were within 11% on average, but their order was unreliable.", "cross_sections": "Missed badly. 30 of 44 got a value. The 16 that release under three times their relaxation energy were off by a median factor of 10, and by up to 10⁵. The other 14 were off by a median factor of about 6,000, and by up to 10¹⁰ or more, nearly all too low, as were all 7 at attractive centres.", "barriers": "Missed. The cross-sections' own had a value for only 11, which missed by 0.02 eV on average, or as much as their size. Of the 16 classical barriers on the curves, 8 were under 0.1 eV, and the rest were 0.12 to 2.3 eV. So a high barrier or a small cross-section here doesn't show that the real capture is slow."}, "known_error": "A random sample, of 69 levels of 25 defects, was repeated in HSE06 in a cell about twice as large, at one k-point. In gaps over 2 eV the levels moved by 0.3% of the gap on average, the relaxation energies by 1.5% of their mean and the barriers by 5% of theirs. In narrower gaps those were 1.3%, 7% and 27%, the last mostly in a few cases. Cross-sections typically moved under twofold, but at worst by over 10⁵ (in Ge). By the later, fuller set of those repeats, about one in nine distances between the minima, and one in seven Huang–Rhys factors, moved by 10% or more. Searching 26 crossings in all coordinates changed their barriers by about 20% of their mean, and lowered 5 by over 0.1 eV. In a small cell, VASP's HSE06 repeated 172 sums of the two relaxation energies to 0.3% of their mean in the wider gaps, and to 0.5% in the narrower. In one more it ended in another electronic state, and was 55% higher. A barrier that rests on an extended curve is rough. Searching 61 defects again, with three times the random moves, found a lower state at 7 of their 183 stable charges (4%).", "definitions": "Q is the mass-weighted distance along the straight line from the higher charge's minimum (x = 0) to the lower's (x = 1). A charge's relaxation energy is its energy at the other's structure above its own minimum. Its phonon energy is from the cell's curvature along Q about that minimum, and its Huang–Rhys factor counts the phonons in its relaxation. A barrier on the curves is the least classical energy at which the two states meet, with the carrier at its band's edge. Tunnelling or a crossing off the line can make a real activation energy far lower, and a repulsive centre's field adds to it. Marcus's is (released − λ)²/4λ, for the mean relaxation energy λ, where the two are within twofold. A capture is inverted if it releases more than the final charge's relaxation energy. Light's energies are vertical ones, between the level and that band's edge. They're given where they lie in the gap and both charges keep the carrier on the defect, and don't show that it glows. A width is at half height, for a Gaussian. It takes one vibration along the line for all those in the cell, and so is narrower than they would give wherever soft and stiff ones both take part. A cross-section is for direct capture by many phonons alone, into one final structure, and is the coefficient over √(3kT/m), with the density-of-states mass. It leaves out capture through excited or hydrogen-like states, other vibrations, Auger capture and light, so a real one can be far larger. The carrier is taken to be in its band, though many oxides trap holes by themselves. A host's atom between the sites, with an empty site beside it, has sometimes just swung aside by about 1 Å, with its bonds whole. A small v is a vacancy.", "notes_with_values_in_HSE06_unless_they_name_another_method": ["Some of these results are doubtful; see the notes after them."], "band_gap_eV": {"HSE06": 5.59, "DD-r²SCAN": 6.65, "HISS": 6.62, "r²SCAN": 4.91}, "level_above_valence_band_eV": {"HSE06": 0.41, "DD-r²SCAN": 0.69, "HISS": 0.72, "r²SCAN": -0.28}, "distance_between_the_minima_u½Å": {"HSE06": 3.99, "DD-r²SCAN": 3.93, "HISS": 4.24, "r²SCAN": 3.66}, "longest_move_of_an_atom_Å": {"HSE06": 0.5, "DD-r²SCAN": 0.5, "HISS": 0.56, "r²SCAN": 0.42}, "part_of_each_relaxation_energy_from_ions_beyond_the_cell_eV": 0.2, "states": [{"charge": 2, "net_spin_μB": 0, "structure_in_HSE06": "One C lies 0.47 Å from a 4-fold site of N, with 3 Al at 1.93 to 1.99 Å and 1 S at 2.07 Å. One S lies 0.54 Å from a 4-fold site of N, with 1 C at 2.07 Å and 4 Al at 2.21 to 2.39 Å. Those two atoms are 2.07 Å apart. Of the host's other atoms, these have drawn together: Al–Al from 3.07 to 2.57 Å, N–Al from 3.08 to 2.09 Å and Al–Al from 3.07 to 2.57 Å.", "relaxation_energy_eV": {"HSE06": 1.05, "DD-r²SCAN": 1.1, "HISS": 1.25, "r²SCAN": 0.63}, "phonon_energy_meV": {"HSE06": 34, "DD-r²SCAN": 32, "HISS": 32, "r²SCAN": 25}, "Huang_Rhys_factor": {"HSE06": 27.0, "DD-r²SCAN": 30.0, "HISS": 34.0, "r²SCAN": 19.0}}, {"charge": 1, "net_spin_μB": 1, "structure_in_HSE06": "One C lies on a 4-fold site of N, with 4 Al at 1.93 to 2.03 Å. One S lies on a 4-fold site of N, with 4 Al at 2.21 to 2.30 Å. Those two atoms are 2.96 Å apart.", "relaxation_energy_eV": {"HSE06": 2.47, "DD-r²SCAN": 2.62, "HISS": 3.03, "r²SCAN": 2.07}, "phonon_energy_meV": {"HSE06": 39, "DD-r²SCAN": 42, "HISS": 46, "r²SCAN": 37}, "Huang_Rhys_factor": {"HSE06": 60.0, "DD-r²SCAN": 60.0, "HISS": 64.0, "r²SCAN": 52.0}}], "electron_capture": {"reaction": "C_N–S_N(+2) + e⁻ → C_N–S_N(+1)", "centre": "attractive", "energy_released_eV": {"HSE06": 5.18, "DD-r²SCAN": 5.96, "HISS": 5.89, "r²SCAN": 5.19}, "barrier_rests_on_an_extended_curve_in": "HSE06, DD-r²SCAN, HISS and r²SCAN", "barrier_on_the_curves_eV": {"HSE06": 2.49, "DD-r²SCAN": "over 2.5", "HISS": "over 2.5", "r²SCAN": "over 2.5"}, "emitted_light_eV": {"HSE06": 2.71, "DD-r²SCAN": 3.34, "HISS": 2.86, "r²SCAN": 3.11}, "its_width_at_0_K_eV": {"HSE06": 0.7, "DD-r²SCAN": 0.75, "HISS": 0.75, "r²SCAN": 0.74}, "doubts_on_the_cross_section": "An attractive centre often captures much faster through its hydrogen-like states.", "direct_multiphonon_cross_section_at_300_K_cm²": {"HSE06": "under 1e-24", "DD-r²SCAN": "under 1e-24", "HISS": "under 1e-24", "r²SCAN": "under 1e-24"}, "in_HSE06": {"coupling_eV_per_u½Å": 0.0065, "coupling_taken_at": "C_N–S_N(+1)", "Sommerfeld_factor_at_300_K": 22.0}}, "hole_capture": {"reaction": "C_N–S_N(+1) + h⁺ → C_N–S_N(+2)", "centre": "repulsive", "energy_released_eV": {"HSE06": 0.41, "DD-r²SCAN": 0.69, "HISS": 0.72, "r²SCAN": -0.28}, "barrier_on_the_curves_eV": {"HSE06": 0.19, "DD-r²SCAN": 0.08, "HISS": 0.11, "r²SCAN": 0.47}, "absorbed_light_that_frees_the_carrier_eV": {"HSE06": 2.89, "DD-r²SCAN": 3.31, "HISS": 3.75, "r²SCAN": 1.79}, "direct_multiphonon_cross_section_at_300_K_cm²": {"HSE06": 4.8e-19, "DD-r²SCAN": 3.5e-17, "HISS": 1.2e-17, "r²SCAN": 2.3e-24}, "its_range_among_the_hybrids_in_decades": 1.9, "in_HSE06": {"coupling_eV_per_u½Å": 0.085, "coupling_taken_at": "C_N–S_N(+2)", "Sommerfeld_factor_at_300_K": 0.0011, "coefficient_at_300_K_cm³_per_s": 4.5e-12, "cross_section_cm²": {"150 K": 1.5e-21, "450 K": 6.6e-18}, "its_activation_energy_near_300_K_eV": 0.19}}, "agreement_between_methods": {"the_level_lies": {"in the gap's lower half": "HSE06, DD-r²SCAN and HISS", "outside the gap": "r²SCAN"}, "the_lower_barrier_on_the_curves_is": {"the hole's": "HSE06, DD-r²SCAN, HISS and r²SCAN"}, "the_electron's_capture_is": {"inverted": "HSE06, DD-r²SCAN, HISS and r²SCAN"}, "the_hole's_capture_is": {"not inverted": "HSE06, DD-r²SCAN, HISS and r²SCAN"}, "range_of_λ_among_the_hybrids_as_percent_of_its_mean": 20}, "atoms_in_HSE06": {"orbital_that_takes_the_carrier": "By Löwdin's projections at x = 0.4 and one k-point, which can make like atoms differ, it has 50% on C1 (mostly p), 18% on S1 (mostly p) and 7% on Al7 (mostly p), and 2% on the half of the atoms that is furthest from the defect.", "bonds_and_near_distances_that_change_most_Å_from_+2_to_+1": ["C1–S1 2.071 → 2.964", "Al7–C1 2.558 → 2.030", "N1–Al1 2.089 → 2.510", "Al9–Al1 2.571 → 2.750", "Al8–Al1 2.568 → 2.746", "Al6–S1 2.392 → 2.227"], "columns": "atom | place at x = 0, in Å from the defect's middle | move to x = 1, in Å | moments at x = 0 and 1, in μB | Bader charges likewise", "nearest_atoms": ["C1 | 0.56 -0.32 -0.81 | 0.24 -0.14 -0.41 | 0.00 0.52 | -2.02 -2.45", "S1 | -0.56 0.32 0.81 | -0.23 0.13 0.29 | 0.00 0.07 | -1.29 -1.67", "Al1 | -1.00 0.58 -1.51 | 0.12 -0.07 0.32 | 0.00 0.06 | 2.46 2.45", "Al2 | 2.33 0.54 -0.55 | 0.04 -0.04 -0.08 | 0.00 0.03 | 2.46 2.46", "Al3 | 0.70 -2.29 -0.55 | 0.05 -0.01 -0.08 | 0.00 0.03 | 2.46 2.46", "Al4 | 1.08 -0.62 1.96 | -0.08 0.04 -0.05 | 0.00 0.01 | 2.46 2.46", "Al5 | -2.51 -0.57 1.84 | -0.07 0.01 0.08 | 0.00 0.01 | 2.45 2.46", "Al6 | -0.77 2.47 1.84 | -0.04 0.06 0.08 | 0.00 0.01 | 2.45 2.46", "Al7 | 0.73 -0.42 -3.36 | 0.00 0.00 0.11 | 0.00 0.09 | 2.45 2.46", "N1 | -0.88 0.51 -3.59 | 0.03 -0.01 -0.11 | 0.00 0.00 | -2.53 -2.50", "N2 | 0.72 -2.22 -3.70 | 0.01 -0.01 -0.04 | 0.00 0.04 | -2.47 -2.46", "N3 | 2.27 0.49 -3.70 | 0.02 -0.01 -0.04 | 0.00 0.04 | -2.47 -2.46", "Al8 | -0.83 2.45 -3.26 | 0.00 -0.10 0.03 | 0.00 0.00 | 2.48 2.48", "Al9 | -2.54 -0.51 -3.26 | 0.09 0.05 0.03 | 0.00 0.00 | 2.48 2.48"]}, "curves_in_HSE06": {"columns": "x | Q in u½Å | the cell's energy in eV above its own minimum, of C_N–S_N(+2) | of C_N–S_N(+1). Brackets mark a point that the curve leaves out, as one charge's electrons are changing their state there or before it, and a dash one that wasn't obtained.", "points": ["-0.65 | -2.59 | 2.699 | (6.914)", "-0.54 | -2.15 | 1.478 | (5.496)", "-0.40 | -1.60 | 0.629 | 4.328", "-0.32 | -1.29 | 0.350 | 3.822", "0.00 | 0.00 | 0.000 | 2.275", "0.20 | 0.80 | 0.061 | 1.512", "0.40 | 1.60 | 0.197 | 0.885", "0.60 | 2.39 | 0.371 | 0.412", "0.80 | 3.19 | 0.581 | 0.108", "1.00 | 3.99 | 0.848 | 0.000", "1.23 | 4.91 | 1.272 | 0.163", "1.44 | 5.73 | (1.813) | 0.625", "1.64 | 6.53 | (2.612) | 1.432", "1.83 | 7.31 | – | 2.643"]}, "repeats": {"HSE06_in_72_sites_at_one_k_point": {"note": "An atom ended 0.3 Å from its start.", "level_above_valence_band_eV": 0.18, "distance_u½Å": 4.76, "relaxation_energies_eV": [1.03, 3.14], "barriers_eV": {"electron": "1.2 to 1.9, by where the extension begins", "hole": 0.33}, "sum_of_that_cell's_own_two_relaxation_energies_at_those_structures_eV": {"HSE06 in our DFT code": 3.653, "HSE06 in VASP 6.6.1, at 600 eV": 3.644, "the RPA on HSE06's orbitals, in our DFT code, for which one k-point is rough, above all in a narrow gap": 3.695}}, "HSE06_in_320_sites_at_one_k_point": {"level_above_valence_band_eV": 0.4, "distance_u½Å": 3.97, "relaxation_energies_eV": [1.0, 2.49], "barriers_eV": {"electron": "over 2.5", "hole": 0.18}, "cross_sections_at_300_K_cm²": {"electron": "under 1e-24", "hole": 2.5e-19}}}, "host_crystal": {"primitive_cell_Å": ["3.1071 0.0000 0.0000", "-1.5536 2.6908 0.0000", "0.0000 0.0000 4.9789"], "supercell_matrix": [[-4, 0, 0], [1, -2, 2], [2, 5, 0]], "nearest_image_Å": 12.4, "means_over_directions_in_r²SCAN": {"optical_permittivity": 4.24, "static_permittivity": 8.23, "mean_longitudinal_optical_phonon_meV": 113}, "masses_of_one_band_and_valley_in_HSE06": {"electron": {"density_of_states": 0.3, "harmonic_mean": 0.3}, "hole": {"density_of_states": 1.6, "harmonic_mean": 0.64}}}, "notes_on_the_results": {"notes_with_values_in_HSE06_unless_they_name_another_method": ["In r²SCAN the search's lowest C_N–S_N(+2) had a net spin of 2 μB, but that method's values here are at HSE06's spin.", "At the other charge's structure C_N–S_N(+2) has a lower electronic state than the one whose values are given: by 0.20 eV in HSE06 (net spin 2 μB), 0.37 eV in DD-r²SCAN (net spin 2 μB), 0.36 eV in HISS (net spin 2 μB) and 0.18 eV in r²SCAN (net spin 2 μB).", "In the search for starts this pair at +2 lay above its separated parts at every Fermi level, so there it isn't bound, and would last only while they can't move.", "In r²SCAN the level lies outside the gap, so one of the two charges would give up its carrier to a band.", "In r²SCAN the relaxation energy of C_N–S_N(+2) is from a calculated point that the curves leave out, where the carrier has partly spread. The extended curve passes above it, at 0.72 eV, since the spreading lowers that point and the extension can overshoot."]}, "run_times": ["HSE06 relaxation and search for lower electronic states in our DFT code, 3 runs (160 atoms): 19 to 41 s each on one H100.", "HSE06 in our DFT code: both charges' relaxations, the points of both curves, and the searches for lower electronic states, 3 runs (72 to 320 atoms): 142 to 415 s each on one H100.", "HSE06 relaxation of the perfect supercell, and band edges in the primitive cell, in our DFT code, 3 runs (72 to 320 atoms): 11 to 24 s each on one H200.", "HSE06 electron–phonon couplings with the band edges in our DFT code, 2 runs (160 to 320 atoms): 93 to 254 s each on one H100.", "DD-r²SCAN in our DFT code: both charges' relaxations, the points of both curves, and the searches for lower electronic states (160 atoms): 217 s on one H100.", "DD-r²SCAN relaxation of the perfect supercell, and band edges in the primitive cell, in our DFT code (160 atoms): 17 s on one H200.", "HISS in our DFT code: both charges' relaxations, the points of both curves, and the searches for lower electronic states (160 atoms): 249 s on one H100.", "HISS relaxation of the perfect supercell, and band edges in the primitive cell, in our DFT code (160 atoms): 34 s on one H200.", "r²SCAN in our DFT code: both charges' relaxations, the points of both curves, and the searches for lower electronic states (160 atoms): 643 s on 32 vCPUs (AMD EPYC 9755).", "r²SCAN relaxation of the perfect supercell, and band edges in the primitive cell, in our DFT code (160 atoms): 12 s on one H200.", "two points in the RPA on HSE06's orbitals in our DFT code, in the small cell, 2 runs (72 atoms): 95 to 151 s each on one H100."]}